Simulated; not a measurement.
{"formula": "NaRhO2", "space_group": "R-3m", "property": "Seebeck coefficient against doping and temperature", "of": {"carriers": "holes"}, "method": {"name": "Boltzmann equation at a constant relaxation time, on r²SCAN's bands with spin–orbit coupling", "program": "The DFT code and BoltzTraP2 26.3.1", "known_error": "In our only tests with gaps over 1 eV in r²SCAN, on three oxides and TiCoSb, whose gaps reach 2.2 eV, it fell short of all 14 measured coefficients, typically by a third."}, "notes": ["BoltzTraP2 interpolated the bands from 271 k-points that symmetry leaves distinct, and misses further points near the edges by about 1 meV.", "Each mass is that of one parabolic band with as many holes and the same conductivity or Seebeck coefficient.", "The values without an axis are for grains of all orientations side by side.", "While one sign of carrier conducts, the coefficient depends on how the relaxation time changes with energy, and not on its length. The second set of values has scattering in proportion to the density of states, which in doped crystals missed measurements by more, nearly always falling short, and sometimes had the wrong sign.", "Doping only moves the Fermi level in the static crystal's bands, which is crude at 10²¹ per cm³. Phonon drag and polarons are left out, and whether the crystal can be so doped or so heated isn't calculated.", "The remaining notes are on the crystal's structure and ground state.", "In our tests on compounds of Rh, Ir, Pd, Pt or Au with oxygen or a halogen, the gap in r²SCAN was typically 30 to 50% narrower than HSE06's, which may itself be too wide."], "caution": "Some of these results are doubtful; see the notes after them.", "values": {"net_doping_per_cm3": [1e+18, 1e+19, 1e+20, 1e+21], "seebeck_coefficient_microvolt_per_K": {"300 K": [823, 624, 426, 229], "600 K": [878, 680, 481, 282], "900 K": [887, 704, 506, 306]}, "seebeck_coefficient_with_scattering_by_density_of_states_microvolt_per_K": {"300 K": [843, 644, 447, 258], "600 K": [892, 694, 496, 295], "900 K": [848, 700, 501, 300]}, "seebeck_coefficient_by_axis_microvolt_per_K": {"a": {"300 K": [828, 630, 432, 235], "600 K": [882, 684, 486, 287], "900 K": [892, 706, 508, 308]}, "c": {"300 K": [782, 583, 384, 183], "600 K": [828, 630, 432, 233], "900 K": [814, 672, 474, 277]}}, "conductivity_over_relaxation_time_1e18_per_ohm_m_s": {"300 K": [0.0042, 0.042, 0.42, 4.1], "600 K": [0.004, 0.04, 0.4, 4.0], "900 K": [0.0039, 0.039, 0.39, 3.8]}, "conductivity_over_relaxation_time_by_axis_1e18_per_ohm_m_s": {"a": {"300 K": [0.0055, 0.055, 0.55, 5.4], "600 K": [0.0055, 0.055, 0.55, 5.5], "900 K": [0.0054, 0.054, 0.54, 5.4]}, "c": {"300 K": [0.0015, 0.015, 0.15, 1.4], "600 K": [0.001, 0.01, 0.099, 0.93], "900 K": [0.00081, 0.0079, 0.079, 0.75]}}, "undoped_seebeck_coefficient_microvolt_per_K": {"900 K": -745}, "undoped_seebeck_coefficient_with_scattering_by_density_of_states_microvolt_per_K": {"900 K": -908}, "undoped_seebeck_coefficient_by_axis_microvolt_per_K": {"a": {"900 K": -675}, "c": {"900 K": -980}}, "undoped_conductivity_over_relaxation_time_1e18_per_ohm_m_s": {"900 K": 0.00093}, "undoped_conductivity_over_relaxation_time_by_axis_1e18_per_ohm_m_s": {"a": {"900 K": 0.0011}, "c": {"900 K": 0.00064}}, "undoped_carriers_of_each_sign_per_cm3": {"900 K": 3.6e+16}, "fermi_level_below_the_valence_band_top_eV": {"300 K": [-0.19, -0.13, -0.07, -0.01], "600 K": [-0.43, -0.31, -0.19, -0.06], "900 K": [-0.67, -0.49, -0.31, -0.13]}, "conductivity_mass_in_electron_masses": {"300 K": [6.7, 6.7, 6.8, 6.9], "600 K": [7.0, 7.0, 7.0, 7.1], "900 K": [7.3, 7.3, 7.3, 7.3]}, "seebeck_mass_in_electron_masses": {"300 K": [13, 13, 13, 12], "600 K": [9.8, 9.8, 9.8, 9.5], "900 K": [7.9, 7.9, 7.9, 7.7]}, "highest_power_factor_over_relaxation_time_1e10_W_per_m_K2_s": {"300 K": 21, "600 K": 32, "900 K": 36}, "doping_at_that_power_factor_per_cm3": {"300 K": 1e+21, "600 K": 1e+21, "900 K": 1e+21}, "seebeck_coefficient_at_that_power_factor_microvolt_per_K": {"300 K": 229, "600 K": 282, "900 K": 306}, "gap_of_these_bands_eV": 1.72}, "structure": {"cell": {"a": 3.116, "c": 15.318}, "sites": [["Na", "3a", 0, 0, 0], ["Rh", "3b", 0, 0, 0.5], ["O", "6c", 0, 0, 0.2337]], "relaxed_in": "r²SCAN", "starting_structure": "a measured one from the Crystallography Open Database"}, "ground_state": {"method": "r²SCAN", "program": "dft", "energy_above_hull_meV_per_atom": 0, "magnetic_order": "none"}, "notes_on_the_results": {"notes": ["The undoped crystal's own electrons and holes change the coefficient by 10 μV/K or more up to 10¹⁸ per cm³ at 900 K, and the second set's often at heavier doping and lower temperature too. Those values hang on the gap, and on giving electrons and holes the same relaxation time. r²SCAN usually makes a gap too narrow. HSE06 gives these bands a gap of 3.22 eV.", "The holes are so heavy that they may hop rather than move in bands, which the calculation assumes.", "The bands have a gap of 1.72 eV, against a gap of 1.72 eV without spin–orbit coupling.", "Within 0.3 eV of their top, the valence bands have maxima at a point near k = (0.15, 0, 1.15) (one valley) and at a point near k = (0.27, 0.27, 0) (6 valleys, 0.20 eV lower). Here k is in the reciprocal axes of the conventional cell. Valleys with a barrier of under 15 meV between them count as one.", "The undoped values hang on the gap, and the coefficient above all on the assumption that electrons and holes have the same relaxation time. At 900 K they hold only for a perfect crystal, since a real one's defects can outnumber so few carriers. At 900 K the coefficient can be tens of μV/K off, since the sums count no state over 18 kT from the Fermi level. At 300 and 600 K the gap is too wide for the sums to give them.", "The highest power factor is sought among the dopings of 10¹⁷ to 10²¹ per cm³ that give the coefficient the carriers' own sign, and leave the Fermi level within 0.5 eV of the gap. At 300, 600 and 900 K it is still rising at one of those limits."]}, "run_times": {"this_property": ["r²SCAN+SOC single point with band energies, 3 runs (4 atoms, 256 k-points): from 9 s (bands at 63 k-points) to 15 s (bands at 150 k-points) on 4 vCPUs (AMD EPYC), summing to 36 s.", "BoltzTraP2, band interpolation and Boltzmann transport (4 atoms, 5 bands, 271 irreducible k-points): 13 s on 4 vCPUs (AMD EPYC).", "BoltzTraP2, band interpolation and search for valleys (4 atoms, 5 bands, 271 irreducible k-points): 7 s on 4 vCPUs (AMD EPYC).", "Together these used 3.7 vCPU-minutes."]}}